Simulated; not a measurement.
{"formula": "CsNiPO4·6H2O", "space_group": "F-43m", "property": "infrared spectrum", "method": {"name": "r²SCAN+U (U = 2.4 eV on Ni), from the harmonic vibrations at Γ and the Born charges, with those charges from Berry phases, and with the electronic permittivity in HSE06", "program": "dft", "known_error": "In our tests of r²SCAN on 200 measured infrared and Raman lines of 41 crystals, half of the frequencies were within 1.6% and nine in ten within 7%, soft ones worst, but no intensity was compared with a measurement; none of those tests was on a magnet."}, "notes": ["In our tests HSE06's electronic permittivity was 5% below the measured one in MnO, and 7 to 25% below PBEsol+U's in four oxides.", "Only a few kinds of bond are examined in naming a mode's motion, so it may also stretch others.", "The lines are at their harmonic, transverse frequencies, and a negative one is imaginary. Stability away from Γ wasn't calculated. Intensities are areas, averaged over directions and for a mole of the formula as it's written. A relative one has the largest as 100, and is null where symmetry forbids the line. Only the main shares of the kinetic energy are given.", "Harmonic stretches of bonds to H lie several per cent above the real ones.", "The remaining notes are on the crystal's structure and ground state.", "In our tests on oxides of divalent Mn or Ni, the gap in r²SCAN with a U was mostly too narrow, by up to 1.8 eV.", "r²SCAN+U can choose the wrong magnetic order, or give one to a crystal that really has none."], "caution": "Some of these results are doubtful; see the notes after them.", "structure": {"cell": {"a": 9.995}, "sites": [["Cs", "4a", 0, 0, 0], ["Ni", "4c", 0.25, 0.25, 0.25], ["H", "48h", 0.1917, 0.1917, 0.5103], ["P", "4b", 0.5, 0.5, 0.5], ["O", "16e", 0.5893, 0.5893, 0.5893], ["O", "24g", 0.0446, 0.25, 0.25]], "relaxed_in": "r²SCAN+U (U = 2.4 eV on Ni)", "starting_structure": "a calculated one from the Materials Cloud three-dimensional crystals database, as copied in the data set Massive Atomic Diversity"}, "values": {"infrared_active_lines": 12, "strongest_line_cm-1": null, "as_calculated_for_the_unstable_structure": {"strongest_line_cm-1": 3140, "its_intensity_km_per_mol": 20483, "total_intensity_km_per_mol": 35964, "highest_polar_longitudinal_frequency_cm-1": 3318, "lines": [{"frequency_cm-1": -87, "symmetry": "T1", "relative_intensity": null, "raman_active": false, "kinetic_energy": "O 99%", "motion": "shifts H₂O groups"}, {"frequency_cm-1": 23, "symmetry": "T2", "relative_intensity": 0, "raman_active": true, "kinetic_energy": "Cs 64%, O 26%"}, {"frequency_cm-1": 101, "symmetry": "T2", "relative_intensity": 0, "raman_active": true, "kinetic_energy": "O 82%"}, {"frequency_cm-1": 109, "symmetry": "T1", "relative_intensity": null, "raman_active": false, "kinetic_energy": "O 96%", "motion": "turns PO₄ groups"}, {"frequency_cm-1": 182, "symmetry": "T2", "relative_intensity": 2, "raman_active": true, "kinetic_energy": "Ni 49%, O 42%"}, {"frequency_cm-1": 285, "symmetry": "T1", "relative_intensity": null, "raman_active": false, "kinetic_energy": "O 89%", "motion": "shifts H₂O groups"}, {"frequency_cm-1": 302, "symmetry": "E", "relative_intensity": null, "raman_active": true, "kinetic_energy": "O 91%", "motion": "shifts H₂O groups"}, {"frequency_cm-1": 320, "symmetry": "T2", "relative_intensity": 6, "raman_active": true, "kinetic_energy": "O 87%", "motion": "shifts H₂O groups"}, {"frequency_cm-1": 399, "symmetry": "T2", "relative_intensity": 0, "raman_active": true, "kinetic_energy": "O 64%, Ni 26%", "motion": "shifts H₂O groups"}, {"frequency_cm-1": 425, "symmetry": "A1", "relative_intensity": null, "raman_active": true, "kinetic_energy": "O 91%", "motion": "shifts H₂O groups"}, {"frequency_cm-1": 468, "symmetry": "E", "relative_intensity": null, "raman_active": true, "kinetic_energy": "O 96%", "motion": "bends PO₄ groups"}, {"frequency_cm-1": 559, "symmetry": "T2", "relative_intensity": 1, "raman_active": true, "kinetic_energy": "O 74%, P 20%", "motion": "bends PO₄ groups"}, {"frequency_cm-1": 668, "symmetry": "T1", "relative_intensity": null, "raman_active": false, "kinetic_energy": "H 98%", "motion": "turns H₂O groups"}, {"frequency_cm-1": 781, "symmetry": "T2", "relative_intensity": 10, "raman_active": true, "kinetic_energy": "H 95%", "motion": "turns H₂O groups"}, {"frequency_cm-1": 784, "symmetry": "A2", "relative_intensity": null, "raman_active": false, "kinetic_energy": "H 100%", "motion": "turns H₂O groups"}, {"frequency_cm-1": 838, "symmetry": "T1", "relative_intensity": null, "raman_active": false, "kinetic_energy": "H 97%", "motion": "turns H₂O groups"}, {"frequency_cm-1": 903, "symmetry": "T1", "relative_intensity": null, "raman_active": false, "kinetic_energy": "H 98%", "motion": "turns H₂O groups"}, {"frequency_cm-1": 925, "symmetry": "A1", "relative_intensity": null, "raman_active": true, "kinetic_energy": "O 100%", "motion": "stretches P–O symmetrically"}, {"frequency_cm-1": 932, "symmetry": "E", "relative_intensity": null, "raman_active": true, "kinetic_energy": "H 97%", "motion": "turns H₂O groups"}, {"frequency_cm-1": 961, "symmetry": "T2", "relative_intensity": 3, "raman_active": true, "kinetic_energy": "H 93%", "motion": "turns H₂O groups"}, {"frequency_cm-1": 992, "symmetry": "T2", "relative_intensity": 15, "raman_active": true, "kinetic_energy": "O 55%, P 45%", "motion": "stretches P–O antisymmetrically"}, {"frequency_cm-1": 1619, "symmetry": "E", "relative_intensity": null, "raman_active": true, "kinetic_energy": "H 94%", "motion": "bends H₂O groups"}, {"frequency_cm-1": 1642, "symmetry": "T2", "relative_intensity": 0, "raman_active": true, "kinetic_energy": "H 94%", "motion": "bends H₂O groups"}, {"frequency_cm-1": 1717, "symmetry": "A1", "relative_intensity": null, "raman_active": true, "kinetic_energy": "H 95%", "motion": "bends H₂O groups"}, {"frequency_cm-1": 3125, "symmetry": "T1", "relative_intensity": null, "raman_active": false, "kinetic_energy": "H 90%", "motion": "stretches O–H antisymmetrically"}, {"frequency_cm-1": 3129, "symmetry": "E", "relative_intensity": null, "raman_active": true, "kinetic_energy": "H 96%", "motion": "stretches O–H symmetrically"}, {"frequency_cm-1": 3140, "symmetry": "T2", "relative_intensity": 100, "raman_active": true, "kinetic_energy": "H 95%", "motion": "stretches O–H"}, {"frequency_cm-1": 3240, "symmetry": "T2", "relative_intensity": 38, "raman_active": true, "kinetic_energy": "H 92%", "motion": "stretches O–H"}, {"frequency_cm-1": 3321, "symmetry": "A1", "relative_intensity": null, "raman_active": true, "kinetic_energy": "H 96%", "motion": "stretches O–H symmetrically"}]}}, "ground_state": {"method": "r²SCAN+U", "program": "dft", "energy_above_hull_meV_per_atom": 0, "magnetic_order": "ferromagnetic", "kind_of_order_is_decided_in_this_method": false}, "notes_on_the_results": {"notes": ["By symmetry, the optical modes are 4A1 + 5E, seen in Raman spectra alone; 12T2, seen in both Raman and infrared spectra; and A2 + 7T1, seen in neither.", "No line or strength counts as a value, since the structure is unstable.", "The Born charges, as means over directions and each element's atoms, are 1.29 for Cs, 1.87 for Ni, 0.70 for H, 3.16 for P and −1.47 for O. A line's dipole needn't follow from the mean Born charges, since their principal values run from 0.17 to 1.57 for H and from −2.38 to −0.91 for O. A flat surface's strongest phonon polariton, at which the permittivity is −1, lies at 3286 cm⁻¹, and most of its motion is that of lines of higher frequency than the one at 3140 cm⁻¹.", "An imaginary frequency means that in r²SCAN+U the crystal would distort along that vibration. Moving the atoms along the vibration at 87i cm⁻¹ would lower the space group to I-4, R3 or Cm, or further, depending on how its components are combined.", "The polar mode at 23 cm⁻¹ is so soft that a small error in the forces would move it far.", "The remaining notes are on the crystal's structure and ground state.", "The magnetic order is undecided, since the lowest states are too close to rank with confidence. The spins lie 7.1 Å or more apart and hardly couple, so they would be paramagnetic at all but the lowest temperatures.", "The gap depends on the order: in r²SCAN+U and on the same k-points, another state, with opposed spins and no net moment, has a gap that is 0.05 eV wider."]}, "run_times": {"this_property": ["r²SCAN+U finite-difference Γ-point phonons with their ground state (25 atoms, 4×4×4 k-mesh, spin-polarised): 1.8 min on 16 vCPUs (AMD EPYC).", "r²SCAN+U single point with Berry-phase polarisation, 6 runs (25 atoms, 4×4×4 k-mesh, spin-polarised): 14 to 25 s each on 4 vCPUs (AMD EPYC), summing to 2.1 min.", "r²SCAN+U single point with Berry-phase polarisation, 7 runs (25 atoms, 4×4×4 k-mesh, spin-polarised): 11 to 27 s each on 16 vCPUs, summing to 1.7 min.", "HSE06 single point (25 atoms, 2×2×2 k-mesh, spin-polarised): 12 s on 16 vCPUs (AMD EPYC).", "HSE06 DFPT permittivity and Born charges with their ground state (25 atoms, 2×2×2 k-mesh, further k-points of its own for the field's response, spin-polarised): 69 s on 16 vCPUs (AMD EPYC).", "Together these used 86 vCPU-minutes."]}}